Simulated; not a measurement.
{"formula": "Ba2UCu2As4", "space_group": "C2/m", "property": "orbital make-up of the electronic states", "method": {"name": "r²SCAN+rVV10, with Löwdin's projections of the states", "program": "our DFT code", "known_error": "In our tests on 61 crystals, our DFT code and VASP agreed within 0.05 eV on a centre and 1 point on a share nine times in ten, but another choice of orbitals often changes a share by 10 to 60% of itself, and typically moves a centre by 0.1 eV, or by 0.3 for an early metal's d and 0.7 for a metal's p."}, "notes": ["Our DFT code projects the states on free atoms' orbitals, made orthogonal by Löwdin's method, and our own script averages over energy, so counts and shares are approximate.", "A shell's centre is the mean energy of the middle 80% of its filled states, over all its element's atoms, and its marks are the means around their 10% and 90% points. Its count includes its share of the bonds, so a formally empty shell has one too.", "Energies are from the Fermi level, and states are counted down to −12 eV, or −17 for Ba 5p, U 6d, As 4s and As 4p. A shell may have gaps between its marks, so its centre is a mean and needn't be a level. Weight in a distant band can pull a mark far out, and the centre too.", "In reality the 5f states of U are much changed by spin–orbit coupling and by correlation, which are left out, so their figures are only a rough guide.", "Densities of states are of both spins, and are converged to about 5%, except beside narrow peaks and in dips. Those at the Fermi level are averaged over about 0.1 eV, so beside a steep edge they take in its tail.", "The rest of the states lies in shells that aren't named, such as most elements' outer s, or in no orbital, as between the atoms. Most metals' empty p shells aren't projected on, so their neighbours' counts and shares take in part of that weight.", "The empty d shell of Ba is projected on for the shares, and not for the counts.", "The d shells of Ba and U are wide enough to take in part of the neighbours' states, so their weight in the filled states and at the Fermi level can be too high.", "These states are calculated without spin–orbit coupling, which would split Ba 5p.", "The remaining notes are on the crystal's structure and ground state.", "A partly filled 5f shell has several states in r²SCAN, and a calculation can end in one that is up to 0.1 eV per atom above the lowest, with another gap and another ranking of the magnetic orders. In our tests, r²SCAN's volumes for metals with moments on uranium ran from 4% too small to 7% too large.", "DFT can miss strong correlation in the 5f bands of uranium, so the real states at the Fermi level may be quite different.", "r²SCAN+rVV10 can give a metal moments that are too large, or that the real one lacks, and can choose the wrong order."], "caution": "The crystal's structure or ground state is in some doubt; see the notes after the results.", "structure": {"cell": {"a": 15.205, "b": 4.13, "c": 7.537, "beta": 109.76}, "sites": [["Ba", "4i", 0.1372, 0, 0.5797], ["U", "2a", 0, 0, 0], ["Cu", "4i", 0.3203, 0, 0.0178], ["As", "4i", 0.1988, 0, 0.1694], ["As", "4i", 0.4832, 0, 0.2425]], "relaxed_in": "r²SCAN+rVV10", "starting_structure": "a calculated one from the Alexandria database"}, "values": {"filled_shells": {"Ba 5p": {"electrons_per_atom": 6.0, "centre_eV": -13.3, "lower_mark_eV": -13.7, "upper_mark_eV": -12.4}, "U 6d": {"electrons_per_atom": 2.8, "centre_eV": null, "lower_mark_eV": null, "upper_mark_eV": -0.9}, "U 5f": {"electrons_per_atom": 2.9, "centre_eV": -0.65, "lower_mark_eV": -1.9, "upper_mark_eV": -0.2}, "Cu 3d": {"electrons_per_atom": 9.7, "centre_eV": -2.7, "lower_mark_eV": -3.6, "upper_mark_eV": -1.3}, "As 4s": {"electrons_per_atom": 1.6, "centre_eV": -10.15, "lower_mark_eV": -11.2, "upper_mark_eV": -7.5}, "As 4p": {"electrons_per_atom": 4.1, "centre_eV": -2.14, "lower_mark_eV": -4.1, "upper_mark_eV": -0.5}}, "states_at_the_fermi_level_per_eV_per_atom": 0.58, "mean_states_per_eV_per_atom_in_ranges_from_the_fermi_level": {"−1.5 to 0 eV": 0.92, "−0.3 to 0 eV": 0.77, "0 to 0.3 eV": 0.28, "0 to 1.5 eV": 0.51}, "shares_at_the_fermi_level_percent": {"As 4p": 49, "Cu 3d": 16, "U 5f": 16, "Ba 5d": 11, "U 6d": 3, "As 4s": 1, "the rest": 4}, "states_at_the_fermi_level_per_eV_per_atom_of_its_element": {"Ba 5d": 0.28, "U 6d": 0.15, "U 5f": 0.82, "Cu 3d": 0.43, "As 4s": 0.014, "As 4p": 0.63}}, "ground_state": {"method": "r²SCAN+rVV10", "program": "our DFT code", "energy_above_hull_meV_per_atom": 2, "magnetic_order": "antiferromagnetic"}, "notes_on_the_results": {"notes": ["Part of U 6d lies far down, among the s bands, which pull its lower mark down to −10.2 eV, and can pull its centre too, which comes out at −3.48 eV, so neither is given as a value.", "Within 1.5 eV of the Fermi level the density of states, per eV and atom and averaged over about 0.1 eV, is highest (1.49) at +1.45 eV. Within 1.5 eV of the Fermi level it is lowest (0.090) at +0.50 eV.", "The remaining notes are on the crystal's structure and ground state.", "The ground state's moments on uranium are the spins alone, without the orbital moments that spin–orbit coupling brings. The real moments on uranium, and their order, may be quite different, and in many such metals they vanish."]}, "run_times": {"this_property": ["Our DFT code, r²SCAN+rVV10 single point with density of states, 2 runs (18 atoms, 150 k-points, 900-point k-mesh for the density of states, spin-polarised): 2.8 to 3.8 min each on 16 vCPUs (AMD EPYC).", "Of these, the runs added for the analysis of the shells (methods run: r²SCAN+rVV10) used 45 vCPU-minutes.", "Of these, the runs added for the analysis of the Fermi level (methods run: r²SCAN+rVV10) used 60 vCPU-minutes.", "A calculation may also rest on runs that weren't added for it."]}}